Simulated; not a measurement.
{"series": "A molecule breaks one of a surface atom's bonds (the etchant: H₂O; the proton's relay: none; the surface: β-Si₃N₄(0001) with 6.0 NH₂ and 6.0 NH per nm²; the site: 1; the atom's end groups at first: F; the reacting element: Ti; the kind of bond: one to the solid; the earlier steps' gas: HF)", "what_changes": "the number of earlier steps on that atom", "about": "These values are gathered from the members' own records, and the series may have further members that aren't given here. A pair of members is compared in the methods that have both. The methods disagree on it if two put it in opposite orders, each by more than any stated margin, and it's otherwise too close to tell if one is within that margin. Signs are counted likewise. A percentage is null where the mean size is within the margin. Agreement between methods doesn't show that they're right.", "quantities": [{"quantity": "the barrier from the lowest earlier minimum on the surface to the saddle, in eV", "methods_and_checks": [{"for": ["0, (*N)₂(*NH)TiF, bond to *NH (a back bond)", "2, (*N)TiF₃, bond to *N (a back bond)"], "about": "Plane-wave PAW DFT on slabs in VASP 6.6.1, with no zero-point terms. A learned potential proposed the structures, r²SCAN+rVV10 converged them, and any other method is a single point on those. Where 17 saddles from the same search were set against experiments, mostly for small molecules on silicon and metals, r²SCAN+rVV10's energy from the gas was off by 0.38 eV on average (70% of their mean size), and too low in 16. Against seven measured activation energies of eliminations from silanes, halodisilanes and germanes in the gas, r²SCAN+rVV10 with zero-point terms was off by 0.18 eV on average (8%), and missed our mark on the changes between like reactions (0.28 eV off, or about 100% of their mean size). On those molecules ωB97M-V (7%) and CCSD(T) (5%) met our marks. The highest step of one atom's removal didn't predict the measured activation energies of eight whole etches of Si and SiO₂, and missed our mark. Three of those, all by halogens or their atoms, had a stage for which no path to a stable product was found, and the other five were off by 0.8 eV on average (about 80%). These checks, and any counts of repeated searches, are from calculations in our DFT code, another code. The quickest 26 of 28 steps that were searched afresh in both codes had the same sort of outcome, though in one a search found only a part of the path. Their r²SCAN+rVV10 barriers and other energies differed by a mean 0.018 eV (under 2%), and by at most 0.05 eV but for two reaction energies (0.13 and 0.28 eV), whose searches probably found different products. The other 2 weren't compared. RPBE has no dispersion term, so can put a state that dispersion binds, as it does a large adsorbed molecule, far too high. The methods' agreement is therefore also counted without it. A value “on a cluster” is a hybrid's on the slab, corrected to the named method on a cluster that is cut from it, and so isn't independent of that hybrid's."}, {"for": ["1, (*N)₂TiF₂, bond to *N (a back bond)"], "about": "Plane-wave PAW DFT on slabs in VASP 6.6.1, with no zero-point terms. A learned potential proposed the structures, r²SCAN+rVV10 converged them, and any other method is a single point on those. Where 17 saddles from the same search were set against experiments, mostly for small molecules on silicon and metals, r²SCAN+rVV10's energy from the gas was off by 0.38 eV on average (70% of their mean size), and too low in 16. Against seven measured activation energies of eliminations from silanes, halodisilanes and germanes in the gas, r²SCAN+rVV10 with zero-point terms was off by 0.18 eV on average (8%), and missed our mark on the changes between like reactions (0.28 eV off, or about 100% of their mean size). On those molecules ωB97M-V (7%) and CCSD(T) (5%) met our marks. The highest step of one atom's removal didn't predict the measured activation energies of eight whole etches of Si and SiO₂, and missed our mark. Three of those, all by halogens or their atoms, had a stage for which no path to a stable product was found, and the other five were off by 0.8 eV on average (about 80%). These checks, and any counts of repeated searches, are from calculations in our DFT code, another code. The quickest 26 of 28 steps that were searched afresh in both codes had the same sort of outcome, though in one a search found only a part of the path. Their r²SCAN+rVV10 barriers and other energies differed by a mean 0.018 eV (under 2%), and by at most 0.05 eV but for two reaction energies (0.13 and 0.28 eV), whose searches probably found different products. The other 2 weren't compared. RPBE has no dispersion term, so can put a state that dispersion binds, as it does a large adsorbed molecule, far too high. The methods' agreement is therefore also counted without it."}]}, {"quantity": "the largest rise on the whole way from the reactants to the products, any desorption included, in eV", "methods_and_checks": [{"for": ["0, (*N)₂(*NH)TiF, bond to *NH (a back bond)", "2, (*N)TiF₃, bond to *N (a back bond)"], "about": "Plane-wave PAW DFT on slabs in VASP 6.6.1, with no zero-point terms. A learned potential proposed the structures, r²SCAN+rVV10 converged them, and any other method is a single point on those. Where 17 saddles from the same search were set against experiments, mostly for small molecules on silicon and metals, r²SCAN+rVV10's energy from the gas was off by 0.38 eV on average (70% of their mean size), and too low in 16. Against seven measured activation energies of eliminations from silanes, halodisilanes and germanes in the gas, r²SCAN+rVV10 with zero-point terms was off by 0.18 eV on average (8%), and missed our mark on the changes between like reactions (0.28 eV off, or about 100% of their mean size). On those molecules ωB97M-V (7%) and CCSD(T) (5%) met our marks. The highest step of one atom's removal didn't predict the measured activation energies of eight whole etches of Si and SiO₂, and missed our mark. Three of those, all by halogens or their atoms, had a stage for which no path to a stable product was found, and the other five were off by 0.8 eV on average (about 80%). These checks, and any counts of repeated searches, are from calculations in our DFT code, another code. The quickest 26 of 28 steps that were searched afresh in both codes had the same sort of outcome, though in one a search found only a part of the path. Their r²SCAN+rVV10 barriers and other energies differed by a mean 0.018 eV (under 2%), and by at most 0.05 eV but for two reaction energies (0.13 and 0.28 eV), whose searches probably found different products. The other 2 weren't compared. RPBE has no dispersion term, so can put a state that dispersion binds, as it does a large adsorbed molecule, far too high. The methods' agreement is therefore also counted without it. A value “on a cluster” is a hybrid's on the slab, corrected to the named method on a cluster that is cut from it, and so isn't independent of that hybrid's."}, {"for": ["1, (*N)₂TiF₂, bond to *N (a back bond)"], "about": "Plane-wave PAW DFT on slabs in VASP 6.6.1, with no zero-point terms. A learned potential proposed the structures, r²SCAN+rVV10 converged them, and any other method is a single point on those. Where 17 saddles from the same search were set against experiments, mostly for small molecules on silicon and metals, r²SCAN+rVV10's energy from the gas was off by 0.38 eV on average (70% of their mean size), and too low in 16. Against seven measured activation energies of eliminations from silanes, halodisilanes and germanes in the gas, r²SCAN+rVV10 with zero-point terms was off by 0.18 eV on average (8%), and missed our mark on the changes between like reactions (0.28 eV off, or about 100% of their mean size). On those molecules ωB97M-V (7%) and CCSD(T) (5%) met our marks. The highest step of one atom's removal didn't predict the measured activation energies of eight whole etches of Si and SiO₂, and missed our mark. Three of those, all by halogens or their atoms, had a stage for which no path to a stable product was found, and the other five were off by 0.8 eV on average (about 80%). These checks, and any counts of repeated searches, are from calculations in our DFT code, another code. The quickest 26 of 28 steps that were searched afresh in both codes had the same sort of outcome, though in one a search found only a part of the path. Their r²SCAN+rVV10 barriers and other energies differed by a mean 0.018 eV (under 2%), and by at most 0.05 eV but for two reaction energies (0.13 and 0.28 eV), whose searches probably found different products. The other 2 weren't compared. RPBE has no dispersion term, so can put a state that dispersion binds, as it does a large adsorbed molecule, far too high. The methods' agreement is therefore also counted without it."}]}, {"quantity": "the saddle's energy from the gas, in eV", "methods_and_checks": [{"for": ["0, (*N)₂(*NH)TiF, bond to *NH (a back bond)", "2, (*N)TiF₃, bond to *N (a back bond)"], "about": "Plane-wave PAW DFT on slabs in VASP 6.6.1, with no zero-point terms. A learned potential proposed the structures, r²SCAN+rVV10 converged them, and any other method is a single point on those. Where 17 saddles from the same search were set against experiments, mostly for small molecules on silicon and metals, r²SCAN+rVV10's energy from the gas was off by 0.38 eV on average (70% of their mean size), and too low in 16. Against seven measured activation energies of eliminations from silanes, halodisilanes and germanes in the gas, r²SCAN+rVV10 with zero-point terms was off by 0.18 eV on average (8%), and missed our mark on the changes between like reactions (0.28 eV off, or about 100% of their mean size). On those molecules ωB97M-V (7%) and CCSD(T) (5%) met our marks. The highest step of one atom's removal didn't predict the measured activation energies of eight whole etches of Si and SiO₂, and missed our mark. Three of those, all by halogens or their atoms, had a stage for which no path to a stable product was found, and the other five were off by 0.8 eV on average (about 80%). These checks, and any counts of repeated searches, are from calculations in our DFT code, another code. The quickest 26 of 28 steps that were searched afresh in both codes had the same sort of outcome, though in one a search found only a part of the path. Their r²SCAN+rVV10 barriers and other energies differed by a mean 0.018 eV (under 2%), and by at most 0.05 eV but for two reaction energies (0.13 and 0.28 eV), whose searches probably found different products. The other 2 weren't compared. RPBE has no dispersion term, so can put a state that dispersion binds, as it does a large adsorbed molecule, far too high. The methods' agreement is therefore also counted without it. A value “on a cluster” is a hybrid's on the slab, corrected to the named method on a cluster that is cut from it, and so isn't independent of that hybrid's."}, {"for": ["1, (*N)₂TiF₂, bond to *N (a back bond)"], "about": "Plane-wave PAW DFT on slabs in VASP 6.6.1, with no zero-point terms. A learned potential proposed the structures, r²SCAN+rVV10 converged them, and any other method is a single point on those. Where 17 saddles from the same search were set against experiments, mostly for small molecules on silicon and metals, r²SCAN+rVV10's energy from the gas was off by 0.38 eV on average (70% of their mean size), and too low in 16. Against seven measured activation energies of eliminations from silanes, halodisilanes and germanes in the gas, r²SCAN+rVV10 with zero-point terms was off by 0.18 eV on average (8%), and missed our mark on the changes between like reactions (0.28 eV off, or about 100% of their mean size). On those molecules ωB97M-V (7%) and CCSD(T) (5%) met our marks. The highest step of one atom's removal didn't predict the measured activation energies of eight whole etches of Si and SiO₂, and missed our mark. Three of those, all by halogens or their atoms, had a stage for which no path to a stable product was found, and the other five were off by 0.8 eV on average (about 80%). These checks, and any counts of repeated searches, are from calculations in our DFT code, another code. The quickest 26 of 28 steps that were searched afresh in both codes had the same sort of outcome, though in one a search found only a part of the path. Their r²SCAN+rVV10 barriers and other energies differed by a mean 0.018 eV (under 2%), and by at most 0.05 eV but for two reaction energies (0.13 and 0.28 eV), whose searches probably found different products. The other 2 weren't compared. RPBE has no dispersion term, so can put a state that dispersion binds, as it does a large adsorbed molecule, far too high. The methods' agreement is therefore also counted without it."}]}, {"quantity": "the adsorption energy, in eV", "methods_and_checks": [{"for": ["0, (*N)₂(*NH)TiF, bond to *NH (a back bond)", "2, (*N)TiF₃, bond to *N (a back bond)"], "about": "Plane-wave PAW DFT on slabs in VASP 6.6.1, with no zero-point terms. A learned potential proposed the structures, r²SCAN+rVV10 converged them, and any other method is a single point on those. Where 17 saddles from the same search were set against experiments, mostly for small molecules on silicon and metals, r²SCAN+rVV10's energy from the gas was off by 0.38 eV on average (70% of their mean size), and too low in 16. Against seven measured activation energies of eliminations from silanes, halodisilanes and germanes in the gas, r²SCAN+rVV10 with zero-point terms was off by 0.18 eV on average (8%), and missed our mark on the changes between like reactions (0.28 eV off, or about 100% of their mean size). On those molecules ωB97M-V (7%) and CCSD(T) (5%) met our marks. The highest step of one atom's removal didn't predict the measured activation energies of eight whole etches of Si and SiO₂, and missed our mark. Three of those, all by halogens or their atoms, had a stage for which no path to a stable product was found, and the other five were off by 0.8 eV on average (about 80%). These checks, and any counts of repeated searches, are from calculations in our DFT code, another code. The quickest 26 of 28 steps that were searched afresh in both codes had the same sort of outcome, though in one a search found only a part of the path. Their r²SCAN+rVV10 barriers and other energies differed by a mean 0.018 eV (under 2%), and by at most 0.05 eV but for two reaction energies (0.13 and 0.28 eV), whose searches probably found different products. The other 2 weren't compared. RPBE has no dispersion term, so can put a state that dispersion binds, as it does a large adsorbed molecule, far too high. The methods' agreement is therefore also counted without it. A value “on a cluster” is a hybrid's on the slab, corrected to the named method on a cluster that is cut from it, and so isn't independent of that hybrid's."}, {"for": ["1, (*N)₂TiF₂, bond to *N (a back bond)"], "about": "Plane-wave PAW DFT on slabs in VASP 6.6.1, with no zero-point terms. A learned potential proposed the structures, r²SCAN+rVV10 converged them, and any other method is a single point on those. Where 17 saddles from the same search were set against experiments, mostly for small molecules on silicon and metals, r²SCAN+rVV10's energy from the gas was off by 0.38 eV on average (70% of their mean size), and too low in 16. Against seven measured activation energies of eliminations from silanes, halodisilanes and germanes in the gas, r²SCAN+rVV10 with zero-point terms was off by 0.18 eV on average (8%), and missed our mark on the changes between like reactions (0.28 eV off, or about 100% of their mean size). On those molecules ωB97M-V (7%) and CCSD(T) (5%) met our marks. The highest step of one atom's removal didn't predict the measured activation energies of eight whole etches of Si and SiO₂, and missed our mark. Three of those, all by halogens or their atoms, had a stage for which no path to a stable product was found, and the other five were off by 0.8 eV on average (about 80%). These checks, and any counts of repeated searches, are from calculations in our DFT code, another code. The quickest 26 of 28 steps that were searched afresh in both codes had the same sort of outcome, though in one a search found only a part of the path. Their r²SCAN+rVV10 barriers and other energies differed by a mean 0.018 eV (under 2%), and by at most 0.05 eV but for two reaction energies (0.13 and 0.28 eV), whose searches probably found different products. The other 2 weren't compared. RPBE has no dispersion term, so can put a state that dispersion binds, as it does a large adsorbed molecule, far too high. The methods' agreement is therefore also counted without it."}], "members": [{"member": "0, (*N)₂(*NH)TiF, bond to *NH (a back bond)", "note": "Its own record lists a doubt. The bond may stay as a dative one, so this is an addition across it.", "r²SCAN+rVV10": -0.55, "CCSD(T) on a cluster": -0.52, "HSE06-D3(BJ)": -0.51, "rev-vdW-DF2": -0.52, "RPBE": -0.26, "ωB97M-V on a cluster": -0.5}, {"member": "1, (*N)₂TiF₂, bond to *N (a back bond)", "note": "Its own record lists a doubt.", "r²SCAN+rVV10": -0.54, "HSE06-D3(BJ)": -0.49, "rev-vdW-DF2": -0.5, "RPBE": -0.24}, {"member": "2, (*N)TiF₃, bond to *N (a back bond)", "note": "Its value was withheld. Its path starts after some of the surface's atoms have changed their bonds, whose barrier wasn't calculated. It counts from a form of the surface 0.29 eV below the prepared one."}], "agreement": {"margin": 0.03, "all methods but CCSD(T) on a cluster and RPBE and ωB97M-V on a cluster": {"on_each_member's_sign": {"agree": 2, "disagree": 0}, "on_each_pair's_order": {"agree": 0, "disagree": 0, "too_close_to_tell": 1}}, "all methods": {"on_each_member's_sign": {"agree": 2, "disagree": 0}, "on_each_pair's_order": {"agree": 0, "disagree": 0, "too_close_to_tell": 1}}, "HSE06-D3(BJ) against r²SCAN+rVV10": {"on_each_member's_sign": {"agree": 2, "disagree": 0}, "on_each_pair's_order": {"agree": 0, "disagree": 0, "too_close_to_tell": 1}, "mean_difference": 0.045, "mean_absolute_difference_as_percent_of_the_mean_size": 8.3, "mean_absolute_difference_in_changes_between_members_as_percent_of_their_mean_size": null}, "rev-vdW-DF2 against r²SCAN+rVV10": {"on_each_member's_sign": {"agree": 2, "disagree": 0}, "on_each_pair's_order": {"agree": 0, "disagree": 0, "too_close_to_tell": 1}, "mean_difference": 0.035, "mean_absolute_difference_as_percent_of_the_mean_size": 6.4, "mean_absolute_difference_in_changes_between_members_as_percent_of_their_mean_size": null}, "RPBE against r²SCAN+rVV10": {"on_each_member's_sign": {"agree": 2, "disagree": 0}, "on_each_pair's_order": {"agree": 0, "disagree": 0, "too_close_to_tell": 1}, "mean_difference": 0.295, "mean_absolute_difference_as_percent_of_the_mean_size": 54.1, "mean_absolute_difference_in_changes_between_members_as_percent_of_their_mean_size": null}}}, {"quantity": "the reaction energy, in eV", "methods_and_checks": [{"for": ["0, (*N)₂(*NH)TiF, bond to *NH (a back bond)", "2, (*N)TiF₃, bond to *N (a back bond)"], "about": "Plane-wave PAW DFT on slabs in VASP 6.6.1, with no zero-point terms. A learned potential proposed the structures, r²SCAN+rVV10 converged them, and any other method is a single point on those. Where 17 saddles from the same search were set against experiments, mostly for small molecules on silicon and metals, r²SCAN+rVV10's energy from the gas was off by 0.38 eV on average (70% of their mean size), and too low in 16. Against seven measured activation energies of eliminations from silanes, halodisilanes and germanes in the gas, r²SCAN+rVV10 with zero-point terms was off by 0.18 eV on average (8%), and missed our mark on the changes between like reactions (0.28 eV off, or about 100% of their mean size). On those molecules ωB97M-V (7%) and CCSD(T) (5%) met our marks. The highest step of one atom's removal didn't predict the measured activation energies of eight whole etches of Si and SiO₂, and missed our mark. Three of those, all by halogens or their atoms, had a stage for which no path to a stable product was found, and the other five were off by 0.8 eV on average (about 80%). These checks, and any counts of repeated searches, are from calculations in our DFT code, another code. The quickest 26 of 28 steps that were searched afresh in both codes had the same sort of outcome, though in one a search found only a part of the path. Their r²SCAN+rVV10 barriers and other energies differed by a mean 0.018 eV (under 2%), and by at most 0.05 eV but for two reaction energies (0.13 and 0.28 eV), whose searches probably found different products. The other 2 weren't compared. RPBE has no dispersion term, so can put a state that dispersion binds, as it does a large adsorbed molecule, far too high. The methods' agreement is therefore also counted without it. A value “on a cluster” is a hybrid's on the slab, corrected to the named method on a cluster that is cut from it, and so isn't independent of that hybrid's."}, {"for": ["1, (*N)₂TiF₂, bond to *N (a back bond)"], "about": "Plane-wave PAW DFT on slabs in VASP 6.6.1, with no zero-point terms. A learned potential proposed the structures, r²SCAN+rVV10 converged them, and any other method is a single point on those. Where 17 saddles from the same search were set against experiments, mostly for small molecules on silicon and metals, r²SCAN+rVV10's energy from the gas was off by 0.38 eV on average (70% of their mean size), and too low in 16. Against seven measured activation energies of eliminations from silanes, halodisilanes and germanes in the gas, r²SCAN+rVV10 with zero-point terms was off by 0.18 eV on average (8%), and missed our mark on the changes between like reactions (0.28 eV off, or about 100% of their mean size). On those molecules ωB97M-V (7%) and CCSD(T) (5%) met our marks. The highest step of one atom's removal didn't predict the measured activation energies of eight whole etches of Si and SiO₂, and missed our mark. Three of those, all by halogens or their atoms, had a stage for which no path to a stable product was found, and the other five were off by 0.8 eV on average (about 80%). These checks, and any counts of repeated searches, are from calculations in our DFT code, another code. The quickest 26 of 28 steps that were searched afresh in both codes had the same sort of outcome, though in one a search found only a part of the path. Their r²SCAN+rVV10 barriers and other energies differed by a mean 0.018 eV (under 2%), and by at most 0.05 eV but for two reaction energies (0.13 and 0.28 eV), whose searches probably found different products. The other 2 weren't compared. RPBE has no dispersion term, so can put a state that dispersion binds, as it does a large adsorbed molecule, far too high. The methods' agreement is therefore also counted without it."}], "members": [{"member": "0, (*N)₂(*NH)TiF, bond to *NH (a back bond)", "note": "Its own record lists a doubt. The bond may stay as a dative one, so this is an addition across it.", "r²SCAN+rVV10": -0.5, "CCSD(T) on a cluster": -0.39, "HSE06-D3(BJ)": -0.34, "rev-vdW-DF2": -0.36, "RPBE": 0.27, "ωB97M-V on a cluster": -0.4}, {"member": "1, (*N)₂TiF₂, bond to *N (a back bond)", "note": "Its own record lists a doubt. It's to the lowest product found, which is at another bond or site than the path. The path's own is -0.33 eV in r²SCAN+rVV10. The lowest product also has Ti85–N148 formed, which its energy includes.", "r²SCAN+rVV10": -1.22, "HSE06-D3(BJ)": -1.07, "rev-vdW-DF2": -1.14, "RPBE": -0.83}, {"member": "2, (*N)TiF₃, bond to *N (a back bond)", "note": "Its value was withheld. Its path starts after some of the surface's atoms have changed their bonds, whose barrier wasn't calculated. It counts from a form of the surface 0.29 eV below the prepared one."}], "agreement": {"margin": 0.03, "all methods but CCSD(T) on a cluster and RPBE and ωB97M-V on a cluster": {"on_each_member's_sign": {"agree": 2, "disagree": 0}, "on_each_pair's_order": {"agree": 1, "disagree": 0}}, "all methods": {"on_each_member's_sign": {"agree": 1, "disagree": 1}, "on_each_pair's_order": {"agree": 1, "disagree": 0}}, "HSE06-D3(BJ) against r²SCAN+rVV10": {"on_each_member's_sign": {"agree": 2, "disagree": 0}, "on_each_pair's_order": {"agree": 1, "disagree": 0}, "mean_difference": 0.155, "mean_absolute_difference_as_percent_of_the_mean_size": 18.0, "mean_absolute_difference_in_changes_between_members_as_percent_of_their_mean_size": 1.4}, "rev-vdW-DF2 against r²SCAN+rVV10": {"on_each_member's_sign": {"agree": 2, "disagree": 0}, "on_each_pair's_order": {"agree": 1, "disagree": 0}, "mean_difference": 0.11, "mean_absolute_difference_as_percent_of_the_mean_size": 12.8, "mean_absolute_difference_in_changes_between_members_as_percent_of_their_mean_size": 8.3}, "RPBE against r²SCAN+rVV10": {"on_each_member's_sign": {"agree": 1, "disagree": 1}, "on_each_pair's_order": {"agree": 1, "disagree": 0}, "mean_difference": 0.58, "mean_absolute_difference_as_percent_of_the_mean_size": 67.4, "mean_absolute_difference_in_changes_between_members_as_percent_of_their_mean_size": 52.8}}}]}